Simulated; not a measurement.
{"material": "amorphous SiO₂/largely crystalline HfO₂ with an oxide layer of 75% V and 25% Ti", "family": "dipole layers between amorphous silica and largely crystalline hafnia", "design": {"dopant": "V", "codopant": "Ti", "share": 25}, "added_cations_1e14_per_cm2": {"Ti": 1.81, "V": 5.44}, "method": "Learned potentials made this structure. NEP89 quenched the two films, and PET-MAD relaxed them, and then, with every mass set to 25 u, melted the middle of the stack at 5000 K, held it at 3200 K for 4.5 ps, cooled it to 1400 K in 9 ps and then to 100 K, and relaxed it. r²SCAN at 500 eV (PAW, Γ point, dipole correction) then relaxed it for up to 12 steps, towards 0.12 eV/Å. Atoms tagged 0 stayed where the potentials put them, and those tagged 2 moved as one body. The undoped stacks' and crystalline oxides' values were calculated beforehand in the DFT code, with the same PAW files. A threshold shift is the vacuum step of a blank, which is the same stack with a layer of HfO₂, less this stack's.", "check_against_measurements": "This method missed its check: for six elements, differences between mean shifts were 0.32 V off, where 0.25 was allowed and predicting no change gives 0.44. That supports a large change's direction, and not its size. The other quantities are unchecked. Measured with Ti alone, in other stacks: about +0.25 V for 1 nm of its oxide (Maeng et al., Applied Physics Letters 96, 082905, 2010). No measured shift was compared for V.", "limits": "There is no silicon channel, gate metal or fixed charge, and the layer was put at the interface by hand. The potentials have no explicit long-range electrostatics. PET-MAD's energies favour large dipoles more than r²SCAN's do, so it probably exaggerates differences between layers. The slab's free faces can set its gap. The melt's height is fixed by an assumed volume for each oxide, which the added thickness mostly repeats.", "note": "This is one small glass. Its step scatters from glass to glass by 0.6 to 1.2 V, depending on the layer, so only the mean of many is a prediction. A state's shares are as the DFT code divides it among the atoms, and another division would give other shares.", "zero_of_the_shifts": "The blank only adds HfO₂ to HfO₂, which should shift nothing, yet its vacuum step lies 0.26 ± 0.05 V from that of the stack with no layer, for an unknown cause. So the zero of these shifts is unsure by about that much, and those from the blank were mostly more negative than the measured ones. This layer's mean shift is negative from the blank and positive from the stack with no layer, so the calculation doesn't show which way it moves a threshold.", "threshold_shift_of_all_cells_V": {"mean": -0.222, "standard_error": 0.061, "cells": 125, "mean_from_the_stack_with_no_layer": 0.061}, "r2SCAN": {"vacuum_step_hafnia_less_silica_eV": -1.659, "slab_gap_eV": 2.657, "highest_filled_state_shares": {"Si": 0.0, "O": 0.95, "Hf": 0.05, "V": 0.0, "Ti": 0.0}, "lowest_empty_state_shares": {"Si": 0.01, "O": 0.22, "Hf": 0.02, "V": 0.67, "Ti": 0.08}, "threshold_shift_V": -0.646, "largest_force_left_eV_per_angstrom": 0.103, "dopants": {"Ti": {"effective_coordination_number": 4.12, "oxygen_bond_angstrom": 1.849, "share_of_its_oxygens_on_Si": 0.56, "share_of_its_oxygens_on_Hf": 0.33}, "V": {"effective_coordination_number": 3.67, "oxygen_bond_angstrom": 1.706, "share_of_its_oxygens_on_Si": 0.43, "share_of_its_oxygens_on_Hf": 0.26}}, "Si_O_Si_bridges": 40, "oxygens_on_one_Si": 16, "O_O_bonds": 0}, "structure_from_the_learned_potentials": {"cell_angstrom": [10.5, 10.5, 30.0], "elements": "Si O Si Si Si O O Si O O Si O O O O O Si O Si O O O O Si O Si Si O O O O Si O O O Si Si Si O O O Si Si Si Si O Si O O O O O O Si O O Si O O O O O O O O O Si O O Si O O Hf Hf O O O O Hf O Hf O O O O O O O Hf O O O O Hf Hf O O O Hf Hf O O Hf Hf O O O Hf O O O O O O O Hf Hf O Hf O O O O O O O O Hf O Hf O Hf Hf O O Hf O Hf O Hf O Hf Hf O O O O O O O O O O V O O O V O V O V O V O O O Ti O Ti V", "tags": "000101000001100001110101011000110100001110110110101011000011010011101011212221211122111211212222122122212211221122212211112211121211211221221111111111111111111111111111111", "positions_angstrom": [[4.517, 4.554, 6.266], [3.075, 4.313, 6.96], [4.161, 9.939, 6.284], [7.099, 5.67, 13.58], [8.043, 7.101, 6.349], [4.099, 0.618, 10.369], [4.951, 3.144, 5.61], [3.866, 0.668, 8.765], [1.1, 3.578, 8.627], [8.564, 9.489, 8.715], [5.426, 1.963, 6.627], [7.341, 8.365, 10.951], [3.187, 0.862, 12.907], [9.339, 2.092, 8.355], [1.422, 2.11, 6.519], [8.844, 5.83, 5.753], [1.598, 0.598, 7.1], [8.946, 0.033, 19.041], [2.803, 0.924, 11.324], [1.586, 10.378, 11.134], [9.036, 8.365, 6.411], [4.016, 5.125, 11.322], [6.899, 2.22, 7.193], [9.593, 4.652, 15.324], [2.257, 0.732, 8.578], [5.398, 5.953, 11.219], [8.24, 9.556, 10.296], [7.51, 6.721, 7.847], [4.508, 1.939, 7.981], [8.569, 0.456, 6.458], [0.257, 1.87, 12.44], [2.297, 0.366, 14.186], [5.689, 4.797, 7.373], [0.586, 7.373, 13.29], [2.621, 10.382, 6.064], [6.006, 6.187, 8.146], [9.541, 4.578, 6.468], [8.461, 1.982, 6.974], [5.113, 7.446, 11.807], [5.785, 6.001, 9.684], [1.015, 9.985, 13.726], [9.264, 9.726, 7.248], [3.068, 4.731, 12.572], [4.306, 9.713, 16.285], [1.624, 3.633, 7.074], [6.202, 2.326, 12.734], [5.354, 3.246, 13.812], [5.227, 0.574, 5.812], [6.708, 5.326, 11.997], [0.638, 4.596, 6.209], [1.523, 4.362, 12.211], [5.017, 7.252, 7.425], [7.479, 9.015, 17.313], [6.43, 8.246, 12.32], [9.304, 4.631, 8.102], [4.519, 5.859, 5.276], [5.155, 7.275, 5.798], [0.322, 10.137, 7.293], [0.554, 5.107, 14.783], [7.379, 0.447, 10.662], [6.736, 7.377, 5.414], [2.957, 6.002, 13.576], [4.384, 8.617, 5.377], [4.37, 9.854, 7.923], [6.01, 4.662, 14.279], [10.089, 3.479, 10.59], [0.885, 3.04, 11.516], [8.979, 3.137, 5.952], [1.762, 7.285, 15.891], [10.008, 3.449, 8.987], [2.238, 2.382, 10.871], [7.006, 7.307, 13.534], [3.658, 2.928, 23.204], [1.842, 6.454, 20.504], [8.902, 1.517, 22.719], [3.661, 1.555, 24.679], [1.911, 4.045, 22.902], [1.849, 10.464, 19.124], [0.16, 2.931, 23.2], [7.074, 2.682, 20.994], [5.405, 1.132, 20.692], [0.212, 2.273, 17.252], [5.407, 1.517, 22.718], [3.656, 6.815, 24.65], [1.617, 1.572, 15.067], [0.261, 7.875, 21.052], [4.304, 6.446, 16.923], [1.914, 9.302, 22.89], [5.469, 6.456, 20.506], [5.437, 8.66, 15.775], [7.159, 4.376, 24.723], [0.05, 5.409, 20.095], [3.656, 4.373, 24.724], [0.162, 8.185, 23.17], [5.407, 5.523, 24.288], [8.907, 4.042, 22.908], [3.933, 3.335, 17.204], [3.665, 9.611, 24.708], [8.912, 0.261, 24.296], [0.113, 9.293, 19.368], [5.407, 4.043, 22.912], [0.161, 4.376, 24.717], [7.162, 8.182, 23.175], [3.629, 3.856, 19.287], [0.158, 6.815, 24.642], [5.404, 6.77, 22.696], [5.383, 10.066, 19.333], [8.947, 6.592, 20.65], [5.416, 9.3, 22.893], [1.911, 6.775, 22.692], [9.418, 0.427, 15.726], [5.365, 4.966, 19.087], [7.156, 1.557, 24.68], [0.163, 9.613, 24.708], [0.161, 1.556, 24.669], [8.976, 1.428, 20.593], [3.663, 8.183, 23.172], [7.156, 6.816, 24.651], [6.949, 3.68, 19.199], [3.765, 7.892, 20.935], [8.933, 3.06, 19.157], [0.139, 2.665, 21.126], [8.903, 6.772, 22.693], [7.166, 9.612, 24.714], [3.552, 5.4, 20.698], [8.953, 7.926, 19.255], [0.111, 0.178, 20.903], [1.91, 5.523, 24.281], [7.252, 0.19, 20.868], [7.156, 2.929, 23.205], [2.131, 5.397, 18.447], [7.286, 9.23, 19.388], [8.909, 5.523, 24.283], [1.912, 7.856, 19.055], [7.401, 5.375, 20.351], [5.414, 0.261, 24.297], [1.915, 1.519, 22.717], [0.146, 3.963, 18.548], [8.911, 9.3, 22.891], [1.914, 0.261, 24.294], [5.252, 2.288, 15.102], [1.8, 1.422, 20.625], [3.507, 9.335, 19.508], [7.098, 7.87, 21.056], [9.548, 3.038, 14.993], [5.272, 2.376, 19.106], [8.492, 5.304, 14.323], [9.71, 4.821, 16.947], [3.293, 10.011, 15.092], [3.528, 8.869, 17.464], [6.726, 3.055, 17.212], [6.923, 6.357, 16.513], [10.461, 8.997, 17.346], [7.0, 0.772, 12.353], [4.863, 0.578, 16.959], [1.809, 2.89, 19.154], [5.816, 7.599, 18.842], [5.838, 7.391, 16.99], [9.07, 8.251, 15.229], [1.433, 6.525, 14.306], [3.633, 2.723, 21.041], [5.216, 2.337, 16.843], [3.849, 3.519, 13.301], [10.469, 1.757, 15.716], [8.437, 0.656, 13.055], [6.14, 9.783, 12.812], [3.561, 0.228, 20.966], [0.149, 0.031, 12.225], [9.596, 9.546, 11.135], [2.648, 6.992, 17.391], [9.035, 9.259, 16.438]]}, "structure_after_r2SCAN": {"cell_angstrom": [10.5, 10.5, 30.0], "elements": "Si O Si Si Si O O Si O O Si O O O O O Si O Si O O O O Si O Si Si O O O O Si O O O Si Si Si O O O Si Si Si Si O Si O O O O O O Si O O Si O O O O O O O O O Si O O Si O O Hf Hf O O O O Hf O Hf O O O O O O O Hf O O O O Hf Hf O O O Hf Hf O O Hf Hf O O O Hf O O O O O O O Hf Hf O Hf O O O O O O O O Hf O Hf O Hf Hf O O Hf O Hf O Hf O Hf Hf O O O O O O O O O O V O O O V O V O V O V O O O Ti O Ti V", "tags": "000101000001100001110101011000110100001110110110101011000011010011101011212221211122111211212222122122212211221122212211112211121211211221221111111111111111111111111111111", "positions_angstrom": [[4.517, 4.554, 6.266], [3.075, 4.313, 6.96], [4.161, 9.939, 6.284], [7.084, 5.721, 13.606], [8.043, 7.101, 6.349], [4.079, 0.638, 10.381], [4.951, 3.144, 5.61], [3.866, 0.668, 8.765], [1.1, 3.578, 8.627], [8.564, 9.489, 8.715], [5.426, 1.963, 6.627], [7.356, 8.392, 10.963], [3.138, 0.922, 12.953], [9.339, 2.092, 8.355], [1.422, 2.11, 6.519], [8.844, 5.83, 5.753], [1.598, 0.598, 7.1], [8.85, 0.157, 19.222], [2.795, 0.959, 11.352], [1.584, 10.404, 11.172], [9.036, 8.365, 6.411], [4.027, 5.151, 11.405], [6.899, 2.22, 7.193], [9.542, 4.723, 15.426], [2.257, 0.732, 8.578], [5.404, 5.975, 11.236], [8.234, 9.595, 10.299], [7.51, 6.721, 7.847], [4.508, 1.939, 7.981], [8.569, 0.456, 6.458], [0.25, 1.912, 12.458], [2.237, 0.465, 14.245], [5.689, 4.797, 7.373], [0.537, 7.441, 13.437], [2.621, 10.382, 6.064], [6.006, 6.187, 8.146], [9.541, 4.578, 6.468], [8.461, 1.982, 6.974], [5.121, 7.481, 11.798], [5.763, 5.996, 9.689], [0.979, 10.051, 13.783], [9.264, 9.726, 7.248], [3.05, 4.776, 12.642], [4.206, 9.867, 16.43], [1.624, 3.633, 7.074], [6.139, 2.354, 12.809], [5.314, 3.29, 13.892], [5.227, 0.574, 5.812], [6.732, 5.38, 12.014], [0.638, 4.596, 6.209], [1.516, 4.398, 12.241], [5.017, 7.252, 7.425], [7.379, 9.106, 17.491], [6.435, 8.279, 12.319], [9.304, 4.631, 8.102], [4.519, 5.859, 5.276], [5.155, 7.275, 5.798], [0.322, 10.137, 7.293], [0.514, 5.168, 14.89], [7.354, 0.474, 10.681], [6.736, 7.377, 5.414], [2.909, 6.048, 13.644], [4.384, 8.617, 5.377], [4.37, 9.854, 7.923], [5.978, 4.726, 14.287], [10.097, 3.504, 10.59], [0.883, 3.081, 11.532], [8.979, 3.137, 5.952], [1.724, 7.366, 15.991], [10.008, 3.449, 8.987], [2.231, 2.414, 10.892], [6.994, 7.36, 13.555], [3.558, 3.044, 23.378], [1.74, 6.578, 20.667], [8.801, 1.633, 22.893], [3.56, 1.672, 24.853], [1.811, 4.162, 23.076], [1.743, 10.589, 19.302], [0.059, 3.048, 23.374], [6.968, 2.809, 21.162], [5.297, 1.266, 20.854], [0.153, 2.384, 17.354], [5.307, 1.634, 22.892], [3.556, 6.932, 24.824], [1.521, 1.665, 15.114], [0.166, 7.989, 21.223], [4.232, 6.624, 17.122], [1.813, 9.419, 23.064], [5.369, 6.582, 20.677], [5.35, 8.814, 15.932], [7.059, 4.492, 24.897], [-0.051, 5.544, 20.211], [3.555, 4.49, 24.899], [0.062, 8.302, 23.345], [5.307, 5.64, 24.462], [8.807, 4.159, 23.082], [3.863, 3.49, 17.345], [3.564, 9.728, 24.883], [8.811, 0.378, 24.47], [0.016, 9.416, 19.556], [5.306, 4.16, 23.086], [0.061, 4.492, 24.891], [7.061, 8.299, 23.349], [3.532, 3.985, 19.441], [0.058, 6.932, 24.816], [5.304, 6.887, 22.87], [5.286, 10.21, 19.498], [8.857, 6.709, 20.822], [5.316, 9.417, 23.067], [1.811, 6.892, 22.866], [9.338, 0.501, 15.866], [5.269, 5.088, 19.276], [7.056, 1.674, 24.854], [0.063, 9.73, 24.883], [0.06, 1.673, 24.844], [8.875, 1.552, 20.765], [3.563, 8.3, 23.346], [7.056, 6.932, 24.825], [6.86, 3.809, 19.374], [3.67, 8.021, 21.099], [8.849, 3.179, 19.317], [0.042, 2.79, 21.297], [8.803, 6.888, 22.867], [7.065, 9.729, 24.888], [3.44, 5.524, 20.857], [8.848, 8.057, 19.443], [0.01, 0.299, 21.085], [1.81, 5.64, 24.455], [7.149, 0.319, 21.046], [7.056, 3.046, 23.38], [2.054, 5.523, 18.587], [7.183, 9.358, 19.579], [8.808, 5.64, 24.457], [1.833, 7.977, 19.218], [7.315, 5.504, 20.502], [5.314, 0.378, 24.471], [1.814, 1.636, 22.891], [0.055, 4.065, 18.676], [8.811, 9.417, 23.065], [1.814, 0.378, 24.468], [5.225, 2.407, 15.237], [1.703, 1.546, 20.797], [3.415, 9.464, 19.668], [6.999, 7.992, 21.233], [9.488, 3.106, 15.095], [5.178, 2.506, 19.257], [8.453, 5.366, 14.402], [9.63, 4.907, 17.046], [3.233, 10.162, 15.205], [3.417, 9.035, 17.606], [6.645, 3.204, 17.382], [6.839, 6.514, 16.649], [10.362, 9.084, 17.532], [6.971, 0.824, 12.374], [4.766, 0.727, 17.115], [1.709, 3.011, 19.314], [5.728, 7.724, 19.017], [5.788, 7.57, 17.155], [8.983, 8.301, 15.435], [1.409, 6.579, 14.42], [3.54, 2.847, 21.198], [5.141, 2.487, 16.987], [3.8, 3.559, 13.396], [10.397, 1.828, 15.828], [8.405, 0.72, 13.074], [6.146, 9.818, 12.807], [3.459, 0.347, 21.132], [0.144, 0.075, 12.252], [9.585, 9.617, 11.14], [2.559, 7.108, 17.542], [8.944, 9.34, 16.616]]}, "run_times": ["melt and quench of 2 cells with the learned potential PET-MAD, 64 runs (171 atoms): 2,806 to 5,474 s each on 4 vCPUs (AMD EPYC, Intel Xeon).", "r²SCAN relaxation, 127 runs (171 atoms): 115 to 875 s each on 16 vCPUs (AMD EPYC, Intel Xeon).", "HSE06 single point, 4 runs (171 atoms): 516 to 1,240 s each on 16 vCPUs (AMD EPYC, Intel Xeon)."]}